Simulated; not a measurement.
{"series": "Core levels after a step on amorphous InGaZnO₄ with 6.9 OH per nm²: first MCl₄ binds at O–H and loses Cl as HCl; and in this step the grafted group loses Cl as HCl to another O–H", "what_changes": "the central atom M", "about": "These values are gathered from the members' own records, and the series may have further members that aren't given here. A pair of members is compared in the methods that have both. The methods disagree on it if two put it in opposite orders, each by more than any stated margin, and it's otherwise too close to tell if one is within that margin. Signs are counted likewise. A percentage is null where the mean size is within the margin. Agreement between methods doesn't show that they're right.", "quantities": [{"quantity": "Cl 2p3/2 binding energy from the clean face's vacuum level, in eV", "methods_and_checks": ["Plane-wave PAW DFT in VASP 6.6.1, as the difference of total energies with and without a core hole, corrected on a surface for the hole's periodic images. Each functional takes the same structure, which r²SCAN+rVV10 in our DFT code relaxed, mostly from a learned potential's proposal. Each element's binding energies are tied to one measured line, so the functionals' agreement on their size shows little, and it's their changes between members that test them. The runs have a frozen core, and on our test molecules r²SCAN's 2p shifts of Al, Si, P and S were on average 6 to 7% larger than all-electron PySCF's, by up to 0.6 eV, and some metals' were off by as large a share or more. A small shift whose initial- and final-state parts nearly cancel can be off by a larger one. A member with unlike atoms of an element gives the sort that its note names. Unless the quantity names an element, that atom can be of another element from one member to the next, as the one that binds comes first. Outside metals each face has its own zero, its vacuum level, so a change of binding energy between faces includes that of their potentials, and spectra wouldn't show it as it stands. Members can differ in their site and coverage, and their own records have the known errors."], "members": [{"member": "Hf", "note": "2p3/2 of Cl in Cl2Hf, bonded to Hf; its sort is unchecked against measurements", "r²SCAN": 203.53, "HSE06": 203.61, "PBEsol": 203.51}, {"member": "Si", "note": "2p3/2 of Cl in Cl2Si, bonded to Si; its sort is unchecked against measurements", "r²SCAN": 204.84, "HSE06": 204.89, "PBEsol": 204.77}, {"member": "Zr", "note": "2p3/2 of Cl in Cl2Zr, bonded to Zr, and to Ga of the surface; its sort is unchecked against measurements", "r²SCAN": 203.35, "HSE06": 203.39, "PBEsol": 203.33}], "agreement": {"margin": 0.1, "all methods": {"on_each_member's_sign": {"agree": 3, "disagree": 0}, "on_each_pair's_order": {"agree": 3, "disagree": 0}}, "HSE06 against r²SCAN": {"on_each_member's_sign": {"agree": 3, "disagree": 0}, "on_each_pair's_order": {"agree": 3, "disagree": 0}, "mean_difference": 0.0567, "mean_absolute_difference_as_percent_of_the_mean_size": 0.0, "mean_absolute_difference_in_changes_between_members_as_percent_of_their_mean_size": 2.7}, "PBEsol against r²SCAN": {"on_each_member's_sign": {"agree": 3, "disagree": 0}, "on_each_pair's_order": {"agree": 3, "disagree": 0}, "mean_difference": -0.0367, "mean_absolute_difference_as_percent_of_the_mean_size": 0.0, "mean_absolute_difference_in_changes_between_members_as_percent_of_their_mean_size": 3.4}}}, {"quantity": "shift from the substrate's own line, of a surface atom that the species has changed, in eV", "methods_and_checks": ["Plane-wave PAW DFT in VASP 6.6.1, as the difference of total energies with and without a core hole, corrected on a surface for the hole's periodic images. Each functional takes the same structure, which r²SCAN+rVV10 in our DFT code relaxed, mostly from a learned potential's proposal. Each element's binding energies are tied to one measured line, so the functionals' agreement on their size shows little, and it's their changes between members that test them. The runs have a frozen core, and on our test molecules r²SCAN's 2p shifts of Al, Si, P and S were on average 6 to 7% larger than all-electron PySCF's, by up to 0.6 eV, and some metals' were off by as large a share or more. A small shift whose initial- and final-state parts nearly cancel can be off by a larger one. A member with unlike atoms of an element gives the sort that its note names. Unless the quantity names an element, that atom can be of another element from one member to the next, as the one that binds comes first. Outside metals each face has its own zero, its vacuum level, so a change of binding energy between faces includes that of their potentials, and spectra wouldn't show it as it stands. Members can differ in their site and coverage, and their own records have the known errors."], "members": [{"member": "Hf", "note": "1s of surface O bonded to In, and to Hf of the species; its sort is unchecked against measurements", "r²SCAN": 0.06, "HSE06": 0.08, "PBEsol": 0.06}, {"member": "Si", "note": "1s of surface O bonded to Ga, and to Si of the species; its sort is unchecked against measurements", "r²SCAN": 1.5, "HSE06": 1.53, "PBEsol": 1.39}, {"member": "Zr", "note": "2p3/2 of surface Ga bonded to 4 O, and to Cl of the species; its sort is unchecked against measurements", "r²SCAN": 0.37, "HSE06": 0.41, "PBEsol": 0.37}], "agreement": {"margin": 0.1, "all methods": {"on_each_member's_sign": {"agree": 2, "disagree": 0, "too_close_to_tell": 1}, "on_each_pair's_order": {"agree": 3, "disagree": 0}}, "HSE06 against r²SCAN": {"on_each_member's_sign": {"agree": 2, "disagree": 0, "too_close_to_tell": 1}, "on_each_pair's_order": {"agree": 3, "disagree": 0}, "mean_difference": 0.03, "mean_absolute_difference_as_percent_of_the_mean_size": 4.7, "mean_absolute_difference_in_changes_between_members_as_percent_of_their_mean_size": 1.4}, "PBEsol against r²SCAN": {"on_each_member's_sign": {"agree": 2, "disagree": 0, "too_close_to_tell": 1}, "on_each_pair's_order": {"agree": 3, "disagree": 0}, "mean_difference": -0.0367, "mean_absolute_difference_as_percent_of_the_mean_size": 5.7, "mean_absolute_difference_in_changes_between_members_as_percent_of_their_mean_size": 7.6}}}]}